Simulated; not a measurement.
{"fragment": "NH2NH", "formula": "H3N2", "covered_by": "CH2CHCH2*, 3 in the cell, or 2.8 a nm²", "face": "Rh(211)", "about": "Part of a network of reactions for the thermal atomic layer deposition of Rh on itself. The slab was cut from the crystal at rev-vdW-DF2's lattice (a = 3.811 Å), and is 8.4 Å thick, with its lowest 50% of atoms held. It has (111) terraces three atoms wide, between (100) steps. In rev-vdW-DF2's tests of this slab with Cl, CO and an adatom, a finer k-mesh than the energies' moved an energy of adsorption by up to 0.02 eV (1.3%), a wider cell (where the site was the same) by 0.006 eV (0.4%), and more held layers by 0.03 eV (1.7%), where the percentages are of those energies' mean size. The clean slab has no moment in rev-vdW-DF2, but r²SCAN+rVV10 has a magnetic state that is 2 meV an atom lower, which isn't used.", "method": "Plane-wave PAW DFT in our DFT code. rev-vdW-DF2 made the structures and vibrations, from starts that learned potentials proposed, and r²SCAN+rVV10, optB88-vdW and RPBE are single points on those structures. optB88-vdW is close kin to rev-vdW-DF2, so their agreement shows little. RPBE has no dispersion, so it binds large fragments too weakly, to the slab and to each other. A star marks what is adsorbed. Energies are electronic, with no zero-point energy unless they say so. PET-MAD ran with D3 dispersion. The slab is Rh72, with its lowest 36 atoms held, in a cell of 1.07 nm² by 25 Å, with a dipole correction. Its k-mesh is 2×2 shifted for structures and 3×3 for energies, which are extrapolated from a Gaussian smearing of 0.2 eV. Each energy had a search for lower electronic states. rev-vdW-DF2's also tested for a magnet, and the other methods have spin only where it found one. In a bond or a structure the slab's atoms are marked (s) and the layer's (l), and z is from the slab's highest atom under the layer alone. Atoms count as bonded within 1.22 times the sum of their covalent radii plus 0.1 Å, and hollows of different stacking aren't told apart. Wavenumbers are with the slab held still, so by the reduced mass the stretch of a bond to one of its atoms is too low, by up to about half where that atom is much the lighter. The layer is held still too, so the stretch of a heavy atom's bond to one of its light atoms can be several times too low. The layer's copies are spectators, and whatever the equation names is added to them. Every structure has that same count, which stay whole on the slab but are arranged anew, and its energy is taken against the layer alone, as its own search arranged it, which needn't be the lowest way. What is added can squeeze the spectators into the rest of a small cell, which can cost more than on a wide face at this coverage. Only a metal atom that is added, bare or in a complex, may bond to spectators, and not if one of its ligands is their like. Any other bond to one counts as another species, and so as another step. Whether such a layer would form, or last at a process's temperature, isn't tested here.", "the_layer_alone_in_rev-vdW-DF2": {"copies_by_their_bonds": {"C to 1 Rh (×3)": 3}}, "known_errors": ["Against 9 binding energies of H, O and small molecules on Ru, Rh and Ir, derived from measurements, the mean absolute error was 0.33 eV (29% of the mean size) in rev-vdW-DF2, 0.49 (43%) in r²SCAN+rVV10, 0.33 (29%) in optB88-vdW and 0.29 (25%) in RPBE. In rev-vdW-DF2, all of them were too strong. RPBE's error is mostly that of NH₃ and two alkanes, which it binds too weakly or not at all. In rev-vdW-DF2, 7 differences between them of over 0.2 eV (0.61 on average) were 25% off, and 100% had the right sign. So rev-vdW-DF2 missed our pass mark (0.2 eV and 25%, with differences under 50% off and 85% right in sign). Trends between faces are barely tested. No measured case had a halogen, a precursor or a large ligand, or was on Mo or a compound.", "That check is of clean faces. Among spectators only two values were checked, water's binding among O on Ru and CO's barrier to burning among O on Rh (with 0.44 of a layer, against the measured 0.5), and the mean absolute error was 0.18 eV (20% of the mean size) in rev-vdW-DF2, 0.33 (37%) in r²SCAN+rVV10, 0.18 (21%) in optB88-vdW and 0.27 (30%) in RPBE. These are too few for a pass.", "A lower arrangement may exist. A fragment that is no step's reactant has seldom had such a start.", "Of 161 random states and tops on covered faces, a search twice as long from another seed found one lower by over 0.1 eV for 29 (18%), by 1.12 eV at most, and only a higher one for 25. It found one for 1 of the 2 that had none.", "In 14 random cases with no spin in the narrower cells, VASP's r²SCAN+rVV10 gave the saddles' heights over their two ends within 0.008 eV of this program's on average (1.0% of their mean size), and 0.04 eV at worst."], "search": "The learned potential PET-MAD relaxed 68 starts, and then 32 changes to the lowest. One more had DFT's state on the clean face, held while the spectators settled. Some were set aside, as it bonded to a spectator (3 starts). Another learned potential relaxed the lowest again. DFT relaxed 6 of the proposed structures.", "reaction": "2 NH3(g) → NH2NH* + 1.5 H2(g)", "its_energy_eV": {"covered": {"rev-vdW-DF2": 0.83, "r²SCAN+rVV10": 0.82, "optB88-vdW": 0.81, "RPBE": 2.12, "range": "1.31 eV, 114% of their mean size (0.02 eV without RPBE)", "signs": "agree"}, "clean": {"rev-vdW-DF2": 0.3, "r²SCAN+rVV10": 0.29, "optB88-vdW": 0.32, "RPBE": 1.3}}, "rise_from_the_clean_face_eV": {"rev-vdW-DF2": 0.53, "r²SCAN+rVV10": 0.53, "optB88-vdW": 0.49, "RPBE": 0.82, "range": "0.33 eV, 56% of their mean size (0.04 eV without RPBE)", "signs": "agree"}, "in_rev-vdW-DF2": {"bonded": "N to 2 Rh; N to 1 Rh", "bonded_on_the_clean_face": "N to 2 Rh; N to 1 Rh", "bonds_to_the_slab_Å": {"N1–Rh(s)": [2.08, 2.08], "N3–Rh(s)": [2.16]}, "own_bonds_Å": {"N1–H2": 1.03, "N1–N3": 1.46, "N3–H4": 1.03, "N3–H5": 1.03}, "bader_charge_e": -0.22, "bader_charges_e": {"N1": -0.66, "H2": 0.35, "N3": -0.66, "H4": 0.37, "H5": 0.37}, "work_function_eV": {"the_layer_alone": 4.25, "with_it": 3.71}, "wavenumbers_cm-1": "193 204 331 357 463 579 624 853 1008 1182 1264 1534 3251 3288 3350", "to_the_nearest_spectators_Å": ["H5–H(l) 2.18", "H4–H(l) 2.65", "N1–H(l) 3.01"], "structure_Å": "N1 0.00 0.00 1.42; H2 0.22 0.28 2.39; N3 -0.92 -1.13 1.40; H4 -0.49 -1.97 1.82; H5 -1.81 -0.90 1.85; Rh(s) 1.40 -0.38 -0.07; Rh(s) -0.67 1.29 -0.06; Rh(s) -1.04 -1.26 -0.75; H(l) -3.78 -1.77 1.48; H(l) -1.93 -4.18 2.07; H(l) 2.07 2.18 1.23"}, "run_times": ["a search for a fragment's layers with the learned potential PET-MAD (152 atoms): 5,100 s on 16 vCPUs (AMD EPYC).", "anneals by molecular dynamics, and relaxations with a learned potential, and not DFT (96 atoms): 37 s on one shared H100.", "relaxations with a learned potential, and not DFT, 2 runs (96 to 101 atoms): 2 to 3 s each on one shared H100.", "rev-vdW-DF2 relaxation of a slab in our DFT code, 11 runs (96 to 101 atoms): 126 to 557 s each on 16 vCPUs (AMD EPYC, Intel Xeon).", "rev-vdW-DF2 single point on a slab in our DFT code, with a search for lower electronic states, 4 runs (96 to 101 atoms): 27 to 1,252 s each on 16 vCPUs (AMD EPYC, Intel Xeon).", "a search for a fragment's poses with the learned potential PET-MAD (77 atoms): 141 s on 16 vCPUs (AMD EPYC).", "a search for a fragment's poses among spectators with the learned potential PET-MAD (101 atoms): 436 s on 16 vCPUs (AMD EPYC).", "a search for spectators' places around a held fragment with the learned potential PET-MAD (101 atoms): 172 s on 16 vCPUs (Intel Xeon).", "r²SCAN+rVV10 single point on a slab in our DFT code, with a search for lower electronic states, 2 runs (96 to 101 atoms): 406 to 517 s each on 16 vCPUs (Intel Xeon).", "optB88-vdW single point on a slab in our DFT code, with a search for lower electronic states, 2 runs (96 to 101 atoms): 65 to 161 s each on 16 vCPUs (AMD EPYC, Intel Xeon).", "RPBE single point on a slab in our DFT code, with a search for lower electronic states, 2 runs (96 to 101 atoms): 71 to 287 s each on 16 vCPUs (Intel Xeon).", "rev-vdW-DF2 force constants of an adsorbate by finite differences in our DFT code (101 atoms): 1,520 s on 16 vCPUs (Intel Xeon)."]}